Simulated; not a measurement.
{"formula": "Y3Cu2Ga9", "space_group": "Immm", "property": "plasma frequency and Fermi velocity", "method": {"name": "r²SCAN", "program": "The DFT code and BoltzTraP2 26.3.1", "known_error": "In our tests on 28 metals, its plasma frequencies missed the measured ones by 13% in the median and were mostly too high, most of all in the magnets Fe and FeSn, at 1.7 and 2.6 times the measured."}, "notes": ["BoltzTraP2 interpolated the bands from 2576 irreducible k-points. The sums over the Fermi surface are at 300 K, without spin–orbit coupling. The plasma frequency is Drude's, unscreened. All electrons are taken to have one mean free path λ, which isn't calculated. Correlations that make electrons heavier are left out."], "values": {"plasma_frequency_eV": 4.24, "rms_fermi_velocity_1e5_m_per_s": 5.75, "resistivity_times_mean_free_path_1e-16_ohm_m2": 17.0, "lowest_plasma_frequency_eV": 3.57, "highest_plasma_frequency_eV": 4.55, "resistivity_times_mean_free_path_along_best_axis_1e-16_ohm_m2": 15.2, "resistivity_times_mean_free_path_along_worst_axis_1e-16_ohm_m2": 22.1}, "structure": {"cell": {"a": 4.148, "b": 9.889, "c": 12.143}, "sites": [["Y", "2a", 0, 0, 0], ["Y", "4i", 0, 0, 0.3199], ["Cu", "4h", 0, 0.2221, 0.5], ["Ga", "2d", 0.5, 0, 0.5], ["Ga", "8l", 0, 0.2776, 0.1301], ["Ga", "8l", 0, 0.3719, 0.3374]], "relaxed_in": "r²SCAN", "starting_structure": "a calculated one from the Materials Project"}, "ground_state": {"method": "r²SCAN", "program": "dft", "energy_above_hull_meV_per_atom": 18, "magnetic_order": "none"}, "notes_on_the_results": {"notes": ["The plasma frequency is 4.55 eV along b, 4.52 along a and 3.57 along c, with a root mean square of 4.24. On their own k-mesh, these sums have 0.37 states per eV and atom at the Fermi level.", "The resistivity times λ is 15.2 × 10⁻¹⁶ Ω m² along b, 15.4 along a and 22.1 along c, with a harmonic mean of 17.0."]}, "run_times": {"this_property": ["r²SCAN single point with band energies, 10 runs (14 atoms, 192 k-points): from 13 s (bands at 60 k-points) to 54 s (bands at 1,288 k-points) on 16 vCPUs (AMD EPYC), summing to 5.5 min.", "BoltzTraP2, band interpolation and Boltzmann transport, 5 runs (14 atoms, 5 bands): from 5 s (60 irreducible k-points) to 39 s (2,576 irreducible k-points) on 4 vCPUs, summing to 66 s.", "Together these used 92 vCPU-minutes."]}}